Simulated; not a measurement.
{"formula": "Ce4C4Br3", "space_group": "P-1", "property": "a calculation that gave no result", "of": {"calculation": "small strains"}, "method": {"name": "small strains, for the crystal as relaxed in r²SCAN", "program": "The DFT code for the ground state"}, "notes": ["The remaining notes are on the crystal's structure and ground state.", "r²SCAN leaves the 4f electron of trivalent Ce at the Fermi level, which can make an insulator a metal. A partly filled 4f shell has several states in r²SCAN, and a calculation can end in one that is up to 0.1 eV per atom above the lowest.", "r²SCAN can give a metal moments that are too large, or that the real one lacks, and can choose the wrong order."], "structure": {"cell": {"a": 4.198, "b": 11.093, "c": 11.292, "alpha": 102.46, "beta": 90.04, "gamma": 94.76}, "sites": [["Ce", "2i", 0.0224, 0.0234, 0.2628], ["Ce", "2i", 0.2432, 0.3649, 0.3308], ["Ce", "2i", 0.3715, 0.8233, 0.9355], ["Ce", "2i", 0.3816, 0.8282, 0.4822], ["C", "2i", 0.1275, 0.0363, 0.0219], ["C", "2i", 0.1328, 0.0381, 0.4996], ["C", "2i", 0.2383, 0.7624, 0.6929], ["C", "2i", 0.4959, 0.1539, 0.2866], ["Br", "2i", 0.1966, 0.3885, 0.0775], ["Br", "2i", 0.1953, 0.4026, 0.6095], ["Br", "2i", 0.4274, 0.7993, 0.2043]], "relaxed_in": "r²SCAN", "starting_structure": "a calculated one from the Materials Project"}, "ground_state": {"method": "r²SCAN", "program": "dft", "energy_above_hull_meV_per_atom": 12, "magnetic_order": "antiferromagnetic"}, "notes_on_the_results": {"notes": ["A strained cell's electrons did not reach self-consistency."]}, "run_times": {"this_calculation": ["r²SCAN relaxation in a fixed cell for the elastic constants, with its SCF unconverged, 15 runs (44 atoms, 96 k-points, spin-polarised): 19 to 48 min each on 16 vCPUs (Intel Xeon), summing to 8.2 h.", "r²SCAN relaxation in a fixed cell for the elastic constants, 2 runs (44 atoms, 96 k-points, spin-polarised): 62 min (8 steps) and 65 min (10 steps) on 16 vCPUs (Intel Xeon).", "Together these used 166 vCPU-hours."]}}